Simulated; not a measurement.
{"material": "amorphous Sn₅₆In₄₄ oxide", "family": "amorphous oxide semiconductors", "design": {"base": "Sn", "second": "In", "second_percent": 44, "third": null, "third_percent": 0, "fourth": null, "fourth_percent": 0}, "nominal_atomic_percent": {"In": 15.83, "O": 64.03, "Sn": 20.14}, "method": "One cell of this glass, which learned potentials quenched from the melt and DFT then relaxed. One cell's values scatter about the glass's. Springs kept the hot anions from pairing. So fast a quench leaves more disorder than a real glass has, and the composition may really crystallise or unmix. VASP then calculated the cells in r²SCAN+rVV10 at one k-point, without spin. A cell counts as relaxed if no force is over 0.15 eV/Å. A learned potential proposes how the ions follow a strain or a field, and directions in which it slides are pinned. That can leave one cell's modulus a fifth too high. The moduli are Voigt's averages, an upper bound. Neighbours are counted within 1.32 times the cation's usual distance to its three nearest anions, and their means are over the cations. The mean bond length averages each kind of bond's median. The formation energy is from the elements' crystals and molecules, whose runs had their own cutoff and k-meshes, with no correction. The electrons' responses are plain r²SCAN's. ε∞ is from our DFT code, by perturbation theory on a 3×3×3 mesh, with the cells as VASP had relaxed them. The ions' part of κ is VASP's, with Born charges from a finite field at one k-point. The spectrum is VASP's, of independent electrons on a 3×3×3 mesh, with the empty bands raised by HSE06's shift. Tauc's line is fitted where α is 30,000 to 200,000 per cm, and no gap is given where it ends well below the cells' lowest transitions. The index is at 633 nm, from our DFT code's ε∞, with that spectrum's dispersion.", "check_against_measurements": {"summary": "Against measurements on dense films and bulk glasses of oxides and oxynitrides, this method's mean error, and its root-mean-square error in a change, were: density 1% low and 5% (45 cases); Young's modulus 18% low and 21% (29 cases); index 1% high and 3% (34 cases); dielectric constant κ 3% low and 37% (76 cases); Tauc gap 13% low and 23% (31 cases, and 1 with no value). Over amorphous materials of all sorts, they were 1% high and 2% for 50 bond lengths, and 1% high and 13% for 53 coordination numbers. No formation energy or thermal conductivity was compared. Those cases had ε∞ from VASP's finite field at one k-point, so the index and κ with our DFT code's ε∞ haven't been compared with measurements.", "properties": {"density": {"bar": "met", "least_change_taken_as_resolved": "12%"}, "Young's modulus": {"bar": "missed, with an error in a change of 21% (23% among films), against a bar of 11% and 64% for predicting no change", "least_change_taken_as_resolved": "26%"}, "refractive index": {"bar": "missed, with an error in a change of 4.1% among films, against a bar of 3.5% and 19% for predicting no change", "least_change_taken_as_resolved": "7%"}, "dielectric constant κ": {"bar": "missed, with an error in a change of 37% (45% among films), against a bar of 15% and 90% for predicting no change", "least_change_taken_as_resolved": "57%"}, "mean bond length": {"bar": "missed, with an error in a change of 2.7% among films, against a bar of 2% and 22% for predicting no change", "least_change_taken_as_resolved": "4%"}, "mean coordination number": {"bar": "missed, with an error in a change of 13% (15% among films), against a bar of 10% and 69% for predicting no change", "least_change_taken_as_resolved": "17%"}}}, "atoms_in_the_cell": {"In": 16, "O": 64, "Sn": 20}, "density_g_per_cm3": 6.688, "youngs_modulus_gpa": 124.859, "mean_coordination": 5.917, "mean_bond_length_angstrom": 2.116, "formation_energy_ev_per_atom": -1.768, "static_dielectric_constant": 15.065, "refractive_index": 2.149, "bulk_modulus_gpa": 114.264, "shear_modulus_gpa": 47.371, "electronic_dielectric_constant": 4.356, "hse06_gap_between_levels_at_gamma_ev": 2.152, "failures": [], "structure_from_the_learned_potential": {"cubic_cell_side_angstrom": 10.911, "positions_angstrom": {"In": [[1.252, 4.414, 2.891], [5.74, 3.103, 4.564], [1.852, 1.004, 1.045], [3.31, 0.287, 3.985], [2.337, 8.984, 9.573], [0.196, 9.981, 3.142], [7.809, 8.769, 9.106], [4.745, 6.107, 2.916], [0.429, 0.89, 8.18], [8.391, 4.756, 4.083], [0.466, 6.453, 10.783], [8.143, 2.931, 7.107], [3.02, 2.885, 6.608], [2.58, 8.028, 1.998], [9.025, 10.028, 5.817], [10.589, 7.624, 7.884]], "O": [[6.956, 1.841, 5.687], [1.959, 5.806, 1.331], [0.581, 7.554, 5.988], [1.16, 8.419, 0.411], [5.048, 1.746, 7.875], [2.397, 1.416, 7.88], [6.605, 2.991, 10.605], [8.517, 6.543, 5.241], [2.927, 10.678, 10.673], [3.615, 1.349, 2.098], [10.132, 4.906, 0.087], [8.768, 10.438, 9.914], [1.183, 7.545, 3.51], [7.15, 4.376, 8.308], [6.015, 7.537, 6.1], [8.386, 3.493, 2.383], [7.034, 4.46, 5.797], [4.053, 2.023, 5.053], [7.595, 0.653, 1.337], [9.598, 5.712, 7.509], [9.446, 3.319, 5.494], [6.92, 5.833, 0.802], [1.818, 4.645, 9.634], [10.364, 3.08, 8.149], [6.225, 9.817, 8.084], [0.095, 5.219, 4.545], [9.266, 2.212, 0.021], [1.459, 7.127, 8.939], [6.298, 4.812, 3.39], [2.973, 5.189, 4.012], [9.242, 6.283, 2.721], [10.103, 0.712, 6.521], [3.892, 7.747, 4.012], [1.801, 5.208, 6.763], [3.532, 9.958, 8.183], [0.424, 9.829, 8.998], [4.339, 7.307, 1.176], [9.729, 8.982, 4.244], [0.012, 2.663, 3.025], [2.18, 10.007, 2.471], [1.624, 3.172, 1.129], [3.904, 2.692, 10.062], [4.518, 5.235, 9.903], [1.275, 0.325, 4.574], [10.772, 0.195, 1.316], [1.126, 2.937, 5.79], [6.913, 8.353, 0.119], [4.556, 4.417, 1.568], [6.661, 7.03, 8.631], [9.492, 8.778, 1.586], [7.615, 1.284, 8.242], [9.453, 0.637, 3.752], [4.599, 10.007, 5.779], [4.192, 4.36, 7.509], [0.879, 1.62, 10.08], [6.031, 2.293, 2.639], [6.551, 7.633, 3.069], [4.111, 7.629, 9.232], [9.742, 7.763, 9.902], [5.111, 10.266, 3.115], [5.607, 0.437, 10.526], [8.864, 8.589, 7.294], [3.362, 7.225, 6.812], [7.09, 10.123, 5.299]], "Sn": [[2.966, 5.846, 8.325], [10.246, 7.104, 4.351], [7.981, 7.47, 1.666], [6.116, 0.39, 6.71], [3.082, 4.236, 0.278], [6.574, 3.909, 1.507], [9.28, 1.702, 2.021], [5.571, 6.907, 10.519], [7.446, 6.12, 6.939], [7.604, 1.155, 10.245], [5.444, 3.577, 8.972], [4.783, 8.544, 7.426], [10.866, 4.441, 6.551], [5.756, 8.835, 4.438], [5.482, 0.658, 1.649], [2.309, 6.753, 5.148], [3.841, 0.792, 9.234], [10.767, 1.743, 4.841], [10.843, 3.331, 10.158], [10.315, 9.548, 10.835]]}}, "structure_relaxed_by_dft": {"cubic_cell_side_angstrom": 10.914, "positions_angstrom": {"In": [[1.257, 4.407, 2.899], [5.739, 3.101, 4.559], [1.858, 1.007, 1.047], [3.31, 0.279, 3.984], [2.343, 8.978, 9.586], [0.191, 9.977, 3.136], [7.809, 8.768, 9.105], [4.747, 6.104, 2.924], [0.431, 0.881, 8.178], [8.395, 4.759, 4.077], [0.455, 6.464, 10.813], [8.149, 2.934, 7.11], [3.023, 2.883, 6.593], [2.59, 8.04, 2.006], [9.026, 10.03, 5.825], [10.603, 7.631, 7.89]], "O": [[6.952, 1.846, 5.688], [1.962, 5.808, 1.337], [0.588, 7.571, 5.991], [1.158, 8.432, 0.422], [5.045, 1.744, 7.872], [2.39, 1.433, 7.885], [6.601, 2.986, 10.607], [8.524, 6.545, 5.244], [2.929, 10.678, 10.679], [3.624, 1.348, 2.101], [10.137, 4.901, 0.097], [8.773, 10.441, 9.912], [1.185, 7.545, 3.51], [7.15, 4.375, 8.316], [6.012, 7.543, 6.102], [8.392, 3.489, 2.378], [7.021, 4.468, 5.801], [4.05, 2.02, 5.039], [7.605, 0.64, 1.336], [9.602, 5.716, 7.507], [9.447, 3.323, 5.486], [6.924, 5.837, 0.798], [1.814, 4.629, 9.634], [10.364, 3.087, 8.141], [6.219, 9.812, 8.088], [0.108, 5.231, 4.549], [9.265, 2.219, 0.012], [1.461, 7.117, 8.959], [6.307, 4.815, 3.389], [2.979, 5.18, 4.028], [9.255, 6.291, 2.712], [10.097, 0.721, 6.527], [3.888, 7.754, 4.019], [1.794, 5.216, 6.768], [3.505, 9.964, 8.173], [0.431, 9.825, 8.996], [4.344, 7.305, 1.177], [9.724, 8.986, 4.247], [0.008, 2.665, 3.024], [2.185, 10.014, 2.477], [1.64, 3.167, 1.149], [3.905, 2.69, 10.069], [4.52, 5.239, 9.906], [1.269, 0.322, 4.574], [10.773, 0.201, 1.315], [1.132, 2.943, 5.775], [6.911, 8.364, 0.123], [4.562, 4.417, 1.572], [6.667, 7.023, 8.635], [9.488, 8.794, 1.588], [7.618, 1.274, 8.233], [9.446, 0.634, 3.755], [4.592, 10.018, 5.78], [4.185, 4.358, 7.514], [0.873, 1.615, 10.084], [6.04, 2.289, 2.639], [6.566, 7.64, 3.078], [4.118, 7.643, 9.236], [9.739, 7.763, 9.911], [5.116, 10.25, 3.101], [5.606, 0.431, 10.523], [8.868, 8.586, 7.297], [3.36, 7.217, 6.814], [7.093, 10.125, 5.301]], "Sn": [[2.963, 5.838, 8.331], [10.251, 7.113, 4.353], [7.982, 7.479, 1.666], [6.128, 0.391, 6.721], [3.086, 4.233, 0.281], [6.58, 3.909, 1.503], [9.284, 1.698, 2.015], [5.575, 6.913, 10.518], [7.45, 6.129, 6.938], [7.604, 1.151, 10.241], [5.443, 3.577, 8.97], [4.767, 8.554, 7.42], [10.867, 4.441, 6.545], [5.758, 8.841, 4.443], [5.491, 0.654, 1.647], [2.306, 6.747, 5.152], [3.831, 0.794, 9.23], [10.766, 1.742, 4.841], [10.843, 3.335, 10.144], [10.322, 9.559, 10.835]]}}, "run_times": ["melt and quench on the learned potential PET-MAD-S 1.6, 6 runs (100 to 103 atoms): 2,362 to 6,273 s each on 16 vCPUs (AMD EPYC, Intel Xeon).", "r²SCAN response to a field in our DFT code, 4 runs (100 to 103 atoms): 27 to 35 s each on one H100."]}